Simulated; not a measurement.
{"subject": "SiGe with Sb on 0.926% of the Ge sites (2.2×10²⁰ cm⁻³)", "series": ["Dopants on 0.926% of the Ge sites of SiGe (2.2×10²⁰ cm⁻³)", "Sb on Ge in SiGe"], "host": {"name": "SiGe", "space_group": "F-43m", "conventional_vectors_ang": {"a": [5.547, 0.0, 0.0], "b": [0.0, 5.547, 0.0], "c": [0.0, 0.0, 5.547]}, "about": "Its lattice was relaxed beforehand in our DFT code, with r²SCAN. It's an ordered model of an alloy whose real crystals are usually disordered.", "conduction_edge_at": "0.83 of the way from Γ to X", "valence_edge_at": "Γ"}, "cell": {"about": "One neutral dopant in a periodic cell with the undoped lattice, so the dopants form an ordered array, all of them substitutional, with no pairs, clusters or compensating defects. It doesn't show whether so much can be dissolved, or how much of it would be active in a real sample. In particular, one neutral dopant can't form a negative DX centre by taking another's electron.", "formula": "Ge107Si108Sb", "nearest_dopants_apart_ang": 16.6, "vectors_ang": [[16.64, 0.0, 0.0], [0.0, 16.64, 0.0], [0.0, 0.0, 16.64]]}, "structure": {"method": "r²SCAN in VASP 6.6.1 (our patched build), on a k-mesh of 3×3×3, through Γ, with our own optimiser. PBEsol first relaxed 6 starts with no symmetry in a cell of 64 atoms: the dopant on its site, with its neighbours moved out or in, with a bond broken in either of two ways, and shaken. r²SCAN then relaxed the lowest few there, each with the symmetry that it nearly had, and the best once more with no symmetry and a bond stretched. The lowest, and up to three others that might be lower at this concentration, were then relaxed in this cell. A form with less symmetry is taken only if it's lower by about 0.03 eV. In r²SCAN, a dopant whose valence differs from the replaced atom's began with a moment, and unless one is given lost it, or was lower without it. A hybrid's own relaxation, which wasn't run, might trap a carrier that this leaves free.", "site": "Ge site, beside 4 Si", "point_group": "-43m", "keeps_the_site's_symmetry": true, "dopant's_move_ang": 0.0, "bonds_ang": ["Si 2.573", "Si 2.573", "Si 2.573", "Si 2.573"], "the_replaced_atom's_bonds_ang": ["Si 2.402", "Si 2.402", "Si 2.402", "Si 2.402"], "atoms_near_the_dopant_ang": ["Sb 0.000 0.000 0.000", "Si -1.486 -1.486 1.486", "Si -1.486 1.486 -1.486", "Si 1.486 -1.486 -1.486", "Si 1.486 1.486 1.486", "Ge -0.015 2.805 2.805", "Ge 0.015 2.805 -2.805", "Ge 0.015 -2.805 2.805", "Ge -0.015 -2.805 -2.805", "Ge 2.805 -0.015 2.805", "Ge 2.805 0.015 -2.805", "Ge 2.805 2.805 -0.015", "Ge 2.805 -2.805 0.015", "Ge -2.805 0.015 2.805", "Ge -2.805 -0.015 -2.805", "Ge -2.805 2.805 0.015", "Ge -2.805 -2.805 -0.015"]}, "lattice_strain": {"method": "r²SCAN in VASP 6.6.1 (our patched build): the doped cell's stress, less the undoped cell's and corrected for the plane waves' cutoff and the forces left on its atoms, over the host's stiffness. This is the strain that would free the cell, to first order, averaged over the dopant's orientations. It includes the free carriers' own effect. The bands below are at the undoped lattice, and the gap's further change is the undoped host's under this strain, in r²SCAN.", "known_error": "Against measured lattices, for 17 dopants in Si, Ge, diamond, GaAs, GaSb and two oxides, the median error in the strain over the dopants' density was 0.25 Å³, or 9%, with every sign right, which passed our check. In those oxides, Nb's in SrTiO₃ was 1% too large, and Sn's in In₂O₃ 37% too small. It has no layered host.", "mean_linear_strain_percent": 0.059, "linear_strain_over_the_dopants'_density_ang3": 2.74, "gap's_further_change_eV": 0.003}, "bands": {"method": "Each method is a self-consistent run in VASP 6.6.1 (our patched build) on the structure above, with a Gaussian smearing of 0.08 eV and no spin–orbit coupling. Our own script unfolds its orbitals by projecting them on the host's Bloch states. A doped cell's band edge is where most of the weight of the host's edge state has gone, so the dopant's own states may lie in the gap beyond it. Where the dopant splits degenerate states, an edge or valley is the mean of those that fold onto one k-point of the cell. Changes are from the same cell with no dopant, and an edge's own shift is against the mean potential at the cores of the host's atoms beyond the dopant's neighbours. A share on an atom is that of the weight within all the atoms' spheres. Carriers count as free where over half of their orbital (or 35%, if that gives a whole number of them) lies on the host's few states nearest the edge, or nearly all on its nearest dozen, and the edge itself holds some. Two filled orbitals that share one such state evenly count as one. The plane waves reach 330 eV, with the PAW files Ge_GW, Sb_GW and Si_GW. The undoped host's Fermi surface for that many carriers comes from fine k-meshes of its primitive cell, in the same method, at 0 K, and gives the rigid bands' values. The unfolded band's shift and slope at 2 pairs of k-points then give the values with the dopant, and those with the same carriers in a uniform background in its place. Those points lie away from the array's Bragg planes, on HSE06's surface for the nearest of 0.5, 1, 2 or 3 carriers in the cell. An ordered array also slows an orbital just by mixing in the host's states that it folds nearby, as a random alloy wouldn't. So the slope is divided by that which the same mixture of up to 14 of the nearest would have in the rigid bands. The Fermi level and the edges keep the array's repulsion between those states, except among nearly level ones, whose mean is taken. The optical mass is ne²/ε₀ωp², with ωp unscreened, so a measured plasma edge lies lower by about √ε∞. It has no enhancement by phonons. None of these functionals has the carriers' dynamical screening, which narrows a real doped crystal's gap, and only the hybrid has part of their exchange. The array folds host states near the conduction edge onto each other, and the dopant's self-consistent potential mixes them. The scattering potential is the root-mean-square matrix element between those that first become nearly level, about 0.00 eV from the edge and 0.38 Å⁻¹ apart, times the cell's volume. Where a second band is nearly level at the same wavevector, the mean includes the element with it too, which may be zero by symmetry. In the Born approximation the rate of scattering between them goes as its square. It isn't a mobility, and says nothing of scattering between other states. It's left out where the dopant mixes them strongly with further levels.", "known_error": "The masses missed our check against measured plasma energies: for 10 pairs of host and dopant, HSE06's median error was 32%, and the meta-GGAs' 19 to 34%. In HSE06, Mo in In₂O₃ got no mass, and counts as a miss. P in Ge was within 1%, Sn in In₂O₃ about 10% too light, C in GaAs 45% too heavy, and Nb in SrTiO₃ 65% too light. Two labs' masses for Al in ZnO themselves differ by a factor of 1.8. The rise of the absorption edge, or of the Fermi level over the valence edge, missed our check: for 10 donors in oxides and GaN, HSE06's was always above the measured one, by a median of 0.24 eV, or 82%, and the meta-GGAs' by 0.23 to 0.29 eV. It had the right order in 39 of the 41 pairs of one lab's samples that differ by over 0.05 eV. The gap's narrowing by carriers missed our check: for Si in β-Ga₂O₃ and Zn in GaAs, HSE06 gave only about 12% of that inferred from measurements, and the meta-GGAs about 5%. In our tests on F in ZnO and Al in Si, a cutoff of 620 eV with finer grids moved the meta-GGAs' change of gap, Fermi level and mass by at most 1%. For Al in 54 atoms of Si, a finer k-mesh moved HSE06's by 3%, 1% and under 1%. The array's shape matters. For 147 dopants in two shapes of cell, scaled to one concentration, r²SCAN's change of gap differed by a median of 0.012 eV (28% of it), and for one in ten by over 0.04 eV, or more than its own size. Between two shapes of cell, for 120 donors and acceptors in r²SCAN, the dopant's effect on the Fermi level differed by a median of 0.006 eV (2% of its depth), and for one in ten by over 0.04 eV (9%). Its effect on the mass differed by under 4% of the mass for nine in ten.", "r²SCAN, a meta-GGA": {"k_mesh": "3×3×3, through Γ", "spin": "It was run without spin.", "outcome": "Each dopant gives 1 free electron to the host's conduction band, or 2.2×10²⁰ cm⁻³.", "undoped_gap_eV": 0.774, "gap_change_eV": -0.009, "conduction_edge": {"shift_eV": -0.022, "weight_kept_percent": 99, "on_the_dopant_percent": 1.6}, "valence_edge": {"shift_eV": -0.013, "weight_kept_percent": 100, "on_the_dopant_percent": 0.6}, "next_valleys": [{"band": "conduction", "at": "L", "from_the_edge_when_undoped_eV": 0.421, "change_eV": 0.009}], "free_electrons": {"with_the_dopant": {"fermi_level_above_the_conduction_edge_eV": 0.105, "fermi_level_above_the_valence_edge_eV": 0.87, "optical_mass_in_electron_masses": 0.321, "unscreened_plasma_energy_eV": 0.965}, "undoped_in_a_uniform_background": {"gap_change_eV": -0.002, "fermi_level_above_the_conduction_edge_eV": 0.105, "optical_mass_in_electron_masses": 0.312, "unscreened_plasma_energy_eV": 0.979}, "undoped_with_rigid_bands": {"fermi_level_above_the_conduction_edge_eV": 0.105, "optical_mass_in_electron_masses": 0.312, "unscreened_plasma_energy_eV": 0.979, "states_at_the_fermi_level_per_eV_cm3": 3.1e+21}, "rigid_bands'_change_with_spin_orbit_coupling": {"fermi_level's_depth_eV": 0.001, "optical_mass_percent": -1}}, "band_at_the_fermi_surface": {"slope_over_the_undoped_band's": 0.97, "at_each_pair_of_k_points": [0.99, 0.96], "with_only_the_seven_nearest_put_down_to_the_array": 0.97, "with_the_array's_own_slowing": 0.97, "weight_kept_percent": 98, "on_the_dopant_percent": 2.7, "mostly_in_its_shell": "s", "on_the_replaced_atom_when_undoped_percent": 0.5}, "scattering_potential_for_electrons_eV_ang3": 27.0}, "TASK, a meta-GGA made for band gaps": {"k_mesh": "3×3×3, through Γ", "spin": "It was run without spin.", "outcome": "Each dopant gives 1 free electron to the host's conduction band, or 2.2×10²⁰ cm⁻³.", "undoped_gap_eV": 1.105, "gap_change_eV": -0.016, "conduction_edge": {"shift_eV": -0.03, "weight_kept_percent": 99, "on_the_dopant_percent": 1.7}, "valence_edge": {"shift_eV": -0.014, "weight_kept_percent": 100, "on_the_dopant_percent": 0.6}, "next_valleys": [{"band": "conduction", "at": "L", "from_the_edge_when_undoped_eV": 0.541, "change_eV": 0.01}], "free_electrons": {"with_the_dopant": {"fermi_level_above_the_conduction_edge_eV": 0.103, "fermi_level_above_the_valence_edge_eV": 1.193, "optical_mass_in_electron_masses": 0.314, "unscreened_plasma_energy_eV": 0.976}, "undoped_in_a_uniform_background": {"gap_change_eV": -0.008, "fermi_level_above_the_conduction_edge_eV": 0.103, "optical_mass_in_electron_masses": 0.303, "unscreened_plasma_energy_eV": 0.993}, "undoped_with_rigid_bands": {"fermi_level_above_the_conduction_edge_eV": 0.104, "optical_mass_in_electron_masses": 0.304, "unscreened_plasma_energy_eV": 0.993, "states_at_the_fermi_level_per_eV_cm3": 3.1e+21}}, "band_at_the_fermi_surface": {"slope_over_the_undoped_band's": 0.97, "at_each_pair_of_k_points": [0.99, 0.95], "with_only_the_seven_nearest_put_down_to_the_array": 0.97, "with_the_array's_own_slowing": 0.97, "weight_kept_percent": 97, "on_the_dopant_percent": 2.7, "mostly_in_its_shell": "s", "on_the_replaced_atom_when_undoped_percent": 0.5}, "scattering_potential_for_electrons_eV_ang3": 45.0}, "LAK, a meta-GGA made for gaps and bonding": {"k_mesh": "3×3×3, through Γ", "spin": "It was run without spin.", "outcome": "Each dopant gives 1 free electron to the host's conduction band, or 2.2×10²⁰ cm⁻³.", "undoped_gap_eV": 1.112, "gap_change_eV": -0.01, "conduction_edge": {"shift_eV": -0.024, "weight_kept_percent": 99, "on_the_dopant_percent": 1.8}, "valence_edge": {"shift_eV": -0.014, "weight_kept_percent": 100, "on_the_dopant_percent": 0.6}, "next_valleys": [{"band": "conduction", "at": "L", "from_the_edge_when_undoped_eV": 0.451, "change_eV": 0.005}], "free_electrons": {"with_the_dopant": {"fermi_level_above_the_conduction_edge_eV": 0.103, "fermi_level_above_the_valence_edge_eV": 1.204, "optical_mass_in_electron_masses": 0.338, "unscreened_plasma_energy_eV": 0.94}, "undoped_in_a_uniform_background": {"gap_change_eV": -0.001, "fermi_level_above_the_conduction_edge_eV": 0.103, "optical_mass_in_electron_masses": 0.316, "unscreened_plasma_energy_eV": 0.973}, "undoped_with_rigid_bands": {"fermi_level_above_the_conduction_edge_eV": 0.103, "optical_mass_in_electron_masses": 0.316, "unscreened_plasma_energy_eV": 0.973, "states_at_the_fermi_level_per_eV_cm3": 3.3e+21}}, "band_at_the_fermi_surface": {"slope_over_the_undoped_band's": 0.93, "at_each_pair_of_k_points": [0.96, 0.92], "with_only_the_seven_nearest_put_down_to_the_array": 0.93, "with_the_array's_own_slowing": 0.93, "weight_kept_percent": 95, "on_the_dopant_percent": 2.7, "mostly_in_its_shell": "s", "on_the_replaced_atom_when_undoped_percent": 0.5}, "scattering_potential_for_electrons_eV_ang3": 31.0}, "no_result": {"HSE06": "It wasn't run in this cell."}, "agreement": "The methods agree on the number of free carriers. At the undoped lattice the gap changes by no more than 0.01 eV in r²SCAN, and narrows in TASK and LAK. Against the rigid bands', the optical mass changes by no more than 8% in r²SCAN, TASK and LAK."}, "run_times": ["PBEsol relaxation of a doped cell in VASP, 6 runs (64 atoms): 214 to 375 s each on 8 vCPUs (AMD EPYC).", "r²SCAN relaxation of a doped cell in VASP (64 atoms): 378 s on 16 vCPUs (AMD EPYC).", "r²SCAN relaxation of a doped cell in VASP, 3 runs (64 to 216 atoms): 1,488 to 2,725 s each on 32 vCPUs (AMD EPYC).", "r²SCAN bands of the doped cell in VASP (216 atoms): 2,386 s on 32 vCPUs (AMD EPYC).", "r²SCAN bands of the undoped cell in VASP (216 atoms): 2,429 s on 32 vCPUs (AMD EPYC).", "r²SCAN bands of the undoped cell with carriers in a uniform background in VASP (216 atoms): 2,390 s on 32 vCPUs (AMD EPYC).", "TASK bands of the doped cell in VASP (216 atoms): 1,824 s on 32 vCPUs (AMD EPYC).", "TASK bands of the undoped cell in VASP (216 atoms): 2,068 s on 32 vCPUs (AMD EPYC).", "TASK bands of the undoped cell with carriers in a uniform background in VASP (216 atoms): 2,958 s on 32 vCPUs (AMD EPYC).", "LAK bands of the doped cell in VASP (216 atoms): 1,991 s on 32 vCPUs (AMD EPYC).", "LAK bands of the undoped cell in VASP (216 atoms): 2,666 s on 32 vCPUs (AMD EPYC).", "LAK bands of the undoped cell with carriers in a uniform background in VASP (216 atoms): 2,332 s on 32 vCPUs (AMD EPYC).", "r²SCAN stress of the doped cell in VASP (216 atoms): 1,927 s on 32 vCPUs (AMD EPYC).", "r²SCAN stress of the undoped cell in VASP (216 atoms): 1,239 s on 32 vCPUs (Intel Xeon)."]}